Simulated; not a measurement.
{"formula": "Co5(TeO3)4Cl2", "space_group": "C2/c", "property": "relaxed structure and formation energy", "method": {"name": "r²SCAN+U+rVV10 (U = 2.3 eV on Co)", "program": "dft", "known_error": "On oxides and halides with a U in our tests, it missed measured formation enthalpies by 0.03 eV per atom and volumes by 2% on average. Its competing phases and elements may have used any of our builds. Put on one zero, their energies agreed within 0.13 meV per atom in nine of ten, but about one magnetic run in fifty ended in another state."}, "notes": ["A learned potential took the relaxation's first steps, and DFT finished it. No distortion of lower symmetry was looked for, except any that an order of spins or orbitals brings, so the crystal may be unstable against one.", "The values with spin–orbit coupling rest on a further run, with no atom moved and the spins started along c. All the others leave it out.", "The hull is built from a list of measured and predicted phases of these elements, in the same method. Most of those were relaxed by a learned potential and then loosely by DFT, which in a few left the potential's cell as it was.", "The energies of the metals with a U, and of O₂, F₂ and Cl₂, each have a shift that is fitted to measured formation enthalpies.", "A label such as Co1 counts that element's sites, in the structure's order.", "The formation energy is relative to Co's fitted energy, trigonal Te, Cl₂'s fitted energy and O₂'s fitted energy.", "Our list of phases has no other structure of this formula, so none was compared.", "In our tests on oxides, the gap in r²SCAN with a U missed measured ones by 0.5 eV on average, and was about as often too wide as too narrow.", "r²SCAN+U+rVV10 can choose the wrong magnetic order, or give one to a crystal that really has none."], "caution": "Some of these results are doubtful; see the notes after them.", "structure": {"cell": {"a": 19.379, "b": 5.252, "c": 16.305, "beta": 124.72}, "sites": [["Co", "4e", 0, 0.2317, 0.25], ["Co", "8f", 0.0076, 0.2216, 0.6168], ["Co", "8f", 0.0925, 0.2173, 0.4748], ["Te", "8f", 0.1307, 0.3143, 0.1424], ["Te", "8f", 0.1504, 0.294, 0.8777], ["Cl", "8f", 0.2422, 0.3217, 0.5979], ["O", "8f", 0.0432, 0.1621, 0.1453], ["O", "8f", 0.0658, 0.49, 0.3677], ["O", "8f", 0.0726, 0.3909, 0.5694], ["O", "8f", 0.0795, 0.0162, 0.8563], ["O", "8f", 0.1006, 0.1422, 0.0241], ["O", "8f", 0.1176, 0.3418, 0.7482]], "relaxed_in": "r²SCAN+U+rVV10 (U = 2.3 eV on Co)", "before_relaxation": {"source": "a calculated one from the Materials Project", "space_group": "C2/c", "cell": {"a": 20.181, "b": 5.329, "c": 16.559, "beta": 124.97}, "sites": [["Co", "4e", 0, 0.2338, 0.25], ["Co", "8f", 0.0083, 0.2186, 0.6183], ["Co", "8f", 0.091, 0.2165, 0.4755], ["Te", "8f", 0.126, 0.3165, 0.1397], ["Te", "8f", 0.146, 0.2924, 0.8778], ["Cl", "8f", 0.2349, 0.3337, 0.5932], ["O", "8f", 0.0409, 0.1618, 0.1424], ["O", "8f", 0.0635, 0.4913, 0.3672], ["O", "8f", 0.0706, 0.3854, 0.5693], ["O", "8f", 0.0781, 0.0114, 0.8562], ["O", "8f", 0.0979, 0.1446, 0.0221], ["O", "8f", 0.1149, 0.3407, 0.7489]]}}, "values": {"formation_energy_eV_per_atom": -1.217, "energy_above_hull_meV_per_atom": 4, "band_gap_eV": 3.2, "gap_is_direct": true, "least_direct_gap_eV": 3.2, "density_g_per_cm3": 5.2, "volume_Å3_per_atom": 14.83, "magnetic_order": "antiferromagnetic", "kind_of_order_is_decided_in_this_method": true, "net_moment_μB_per_formula_unit": 0.0, "formation_energy_with_spin_orbit_eV_per_atom": -1.208, "band_gap_with_spin_orbit_eV": 3.19, "dimensions_of_bonding": 2, "is_polar": false, "nearest_neighbours_Å": {"Te–O": 1.84, "Co–O": 2.01, "Co–Cl": 2.47}, "neighbours": {"Co1 and Co2": "6 O at 2.01 to 2.32 Å", "Co3": "5 O at 2.01 to 2.23 Å and 1 Cl at 2.47 Å [CoO₅Cl octahedron, uneven bonds, angles 70 to 110°]", "Te1 and Te2": "3 O at 1.84 to 1.92 Å [TeO₃ trigonal pyramid]", "Cl": "1 Co at 2.47 Å", "O1, O2 and O4": "1 Te at 1.90 to 1.92 Å and 3 Co at 2.01 to 2.32 Å", "O3 and O5": "1 Te at 1.89 to 1.90 Å and 2 Co at 2.01 to 2.09 Å", "O6": "1 Te at 1.84 Å and 1 Co at 2.08 Å (Te–O–Co 128°)"}, "shortest_distances_of_other_pairs_Å": {"Co–Co": 2.83}, "lowest_mixture_of_other_formulas": [{"formula": "Co6(TeO6)(TeO3)2Cl2", "space_group": "P4_2/mbc", "share_of_atoms": 0.467, "formation_energy_eV_per_atom": -1.251}, {"formula": "Co5Te4O11Cl4", "space_group": "P-1", "share_of_atoms": 0.278, "formation_energy_eV_per_atom": -1.2, "structure_is_from": "the Materials Project"}, {"formula": "Co2Te3O8", "space_group": "C2/c", "share_of_atoms": 0.245, "formation_energy_eV_per_atom": -1.239, "structure_is_from": "the Materials Project"}, {"formula": "Te", "share_of_atoms": 0.01}], "energy_above_that_mixture_meV_per_atom": 4}, "notes_on_the_results": {"notes": ["Through its 6 O, Co1 shares faces with 2 Co, edges with 2 Co, and corners with 2 Co (Co–O–Co 117°) and 6 Te. Through its 6 O, Co2 shares a face with 1 Co, edges with 1 Co and 1 Te, and corners with 3 Co (Co–O–Co 104 to 122°) and 4 Te. Through its 1 Cl and 5 O, Co3 shares faces with 2 Co, and corners with 2 Co (Co–O–Co 104 to 122°) and 5 Te. Through its 3 O, Te1 shares corners with 7 Co. Through its 3 O, Te2 shares an edge with 1 Co, and corners with 5 Co.", "The strongest bonds, judged by their lengths, form layers, and the shortest contact between those is Te–Cl at 3.11 Å.", "The relaxed crystal is itself among the listed phases, one from the Materials Project, and the Materials Project or the COD lists a sample in its space group.", "Occupations of the d shells' natural orbitals, out of 1 for each spin, with U = 2.3 eV on Co: Co1, majority 1.00 × 3, 0.99 × 2 and minority 0.99 × 2, 0.14, 0.08, 0.04; Co2, majority 1.00 × 3, 0.99 × 2 and minority 0.99 × 2, 0.12, 0.10, 0.04; Co3, majority 1.00 × 3, 0.99 × 2 and minority 0.99 × 2, 0.13, 0.10, 0.05.", "The electrons with a U may settle in several states, and this is the lowest that a search found in this cell.", "The band gap is direct, at the zone-boundary point k = (1, 0, −0.5). The valence bands are as high at Γ, to within 0.01 eV. Here k is in the reciprocal axes of the conventional cell."]}, "run_times": {"relaxation_and_ground_state": ["The learned potential PET-OMat, first guess at the structure, which DFT may not use (46 atoms): 30 s on 4 vCPUs (AMD EPYC).", "r²SCAN+U+rVV10 single point, 85 runs: from 10 s (46 atoms, 24 k-points, light settings) to 3.2 min (92 atoms, 12 k-points, spin-polarised, light settings) on 16 vCPUs, summing to 74 min.", "r²SCAN+U+rVV10 search for the lowest filling of the orbitals, 2 runs (46 atoms, 5 k-points, spin-polarised, light settings): 90 s to 11 min each on 16 vCPUs (AMD EPYC).", "r²SCAN+U+rVV10 relaxation, 4 runs (46 atoms, spin-polarised): from 1.8 min (24 k-points, 9 steps) to 3.8 min (81 k-points, 5 steps) on 16 vCPUs (AMD EPYC), summing to 10 min.", "r²SCAN+U+rVV10 single point with band energies, 3 runs (46 atoms, spin-polarised): from 74 s (16 k-points, bands at 10 k-points) to 3.2 min (81 k-points, bands at 62 k-points) on 16 vCPUs (AMD EPYC), summing to 6.1 min.", "r²SCAN+U+rVV10+SOC single point with band energies (46 atoms, 16 k-points, bands at 10 k-points): 2.0 min on 16 vCPUs (AMD EPYC).", "Together these used 28 vCPU-hours."]}}